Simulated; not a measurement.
{"film": "amorphous In–Ga oxide (In:Ga = 1:2)", "defect": "one added H", "series": "Added H atoms in amorphous In–Ga oxide (In:Ga = 1:2), from site to site", "method": "Plane-wave PAW DFT in our DFT code, at the one k-point (¼, ¼, ¼) and at the film's own fixed lattice. r²SCAN found the structures, with the middle of a smooth cutoff at 330 eV in the searches and then at 540 eV. HSE06, DD-PBE0 and HISS are single points at those structures, at 510 eV. DD-PBE0 has 1/ε∞ = 0.284 of exact exchange, by the film's calculated ε∞, and HISS is a double range-separated hybrid. An even number of electrons was relaxed without spin, and then tested for a lower magnetic state in r²SCAN, but in the hybrids only at saddles with a narrow gap. \"HSE06, relaxed\" is no single point, but has each structure converged again in HSE06. At each charge DFT relaxed starting structures about the site, and for a full shell that stayed there a learned potential proposed more. The lowest form at the site was taken, which needn't be the lowest in the cell. Where hops were searched, it then settled, step by step, into any lower minimum that it reaches with its electrons kept, either over less than 0.2 eV or, if that minimum is no hop away, by a way no higher than its lowest hop. Values are for the settled form unless they say otherwise. H was searched throughout one sphere, of radius 3.5 Å about an O, so its forms lie at different places. At +1 it's a hydroxyl. At −1 it was searched as H⁻ on metal, and separately as a hydroxyl beside two electrons that metals trap within 4.2 Å of the H, and a level takes the lower of those in each method unless it says otherwise. That second search mostly began by drawing two metals together as the O between them made way. It had no learned potential, hops or settling, so how fast its form arises is unknown, and charge 0 wasn't started from it. A formation energy has the Fermi level at the conduction edge, counts O from ½O₂ and H from ½H₂ at rest, and has Kumagai and Oba's correction for a charge's images. A level (q/q′) is the Fermi level at which those charges tie. Levels are counted from the same method's conduction edge in the perfect cell, with its atoms at rest, so a negative one is in the gap and a positive one in the band. That edge is at Γ, from a 2×2×2 mesh. Electrons that spread over more than a quarter of the atoms are the band's, and give no value. Atoms' shares and charges, lengths and harmonic wavenumbers are r²SCAN's. A free energy adds the ideal gas and three modes for each atom that comes or goes, and no other change in the film's vibrations or edges. To see whether the glass itself had relaxed, each full shell's form was undone, with any missing O put back in the best of up to 25 holes. A form one hop away wasn't, and may include such a gain. It's the end of one of the lowest few hops, and others may end lower. In, Ga and Zn count as bonded to O within 2.65, 2.35 and 2.5 Å, and to H within 2.45, 2.2 and 2.25. A bond to O is broken or made if it passes that by 0.15 Å on both sides. Coordinates are in Å from the O, the vacant site, the H or the middle of two H.", "film's_making": "The film is modelled by 8 cubic, periodic and stoichiometric cells of 180 atoms, with no surface and no hydrogen of their own. A learned potential cooled each from a melt, at 10 K/ps from 1,900 to 700 K, at no pressure. r²SCAN relaxed the cells to zero pressure, though a cube keeps a shear stress of about 1 GPa, and aged them: it put a vacancy (neutral, and +2) or a proton at each O, or a hydride beside each metal atom, relaxed, undid that and relaxed again, and kept any form that was over 0.04 eV lower with no O–O or metal–metal bond. A wider search can still find lower ones. A sputtered or ALD film isn't made so, and its structure may differ.", "known_errors": "At 34 sites r²SCAN's search was repeated with twice the effort and another seed. Of their 60 forms, 49 kept their energy within 0.05 eV. Seven came out lower, by up to 0.4 eV (about 30% of r²SCAN's gap), and four higher, by up to 0.75. Forms in five compositions were relaxed again in cells eight times as large, in r²SCAN at the lower cutoff and with no new search. Some bare vacancies then gave their electrons to the band, and fell by 0.4 to 1.5 eV (30% of r²SCAN's gap or more), so the small cell can hold forms that a film wouldn't. They were all three neutral ones whose filled level lay within 0.3 eV of the conduction edge, three of 13 from there to 0.7, and seven of nine at +1 within 0.6, but none of 13 deeper forms. With electrons kept at the defect, 39 levels moved by 0.05 eV (root mean square; 4% of that gap), and 81 formation energies by 0.06, but 20 others, in which more than five atoms move over 0.5 Å, by 0.18 (15%). At the same structures, 16 r²SCAN levels differed in VASP by 0.04 eV, and 40 formation energies by 0.07 (root mean squares; 3 and 5% of the gap). From each method's conduction edge, 29 levels lay on average 0.57 eV higher in r²SCAN than in the RPA with G₀W₀'s edge, and 0.40 higher in HSE06 (19 and 14% of G₀W₀'s gap). DD-PBE0's and HISS's differed from the RPA's by 2 and 5% of it (root mean squares), though their gaps are 17% wider. Those tests were made before the hydroxyl was searched at −1. With about twice the starts its energy stayed within 0.05 eV at 17 of 24 sites, fell at six, by up to 0.3 eV (about 25% of r²SCAN's gap), and rose at one, by 0.4. A site then also starts from the whole cell's other minima, which lowered about one in eight, by a median of 0.3 eV and up to 1.2. Others may be missed by as much. In cells eight times as large, 20 forms with two electrons trapped beside one H were relaxed again too. Five of the nine whose filled level lay over r²SCAN's conduction edge or within 0.3 eV of it gave them to the band, but none of 11 deeper ones. With their electrons kept, their levels moved by 0.05 eV (root mean square; 3% of r²SCAN's gap). With the hydroxyl, 13 r²SCAN levels differed in VASP by 0.02 eV (2% of the gap), and 11 lay on average 0.57 eV over the RPA's, HSE06's 0.36 over, DD-PBE0's 0.04 under and HISS's 0.06 over (19, 12, 1 and 2% of G₀W₀'s gap). The correction for images puts its whole charge at the H, which by a model of two point charges lowers its level by about 0.02 eV.", "lab_check": "We found no measured thermodynamic level or formation energy of this defect in an amorphous film, so those and their trends with composition are unchecked. r²SCAN and HSE06 make H a shallow donor in crystalline ZnO, In₂O₃ and β-Ga₂O₃, as H or muonium is observed to be, while DD-PBE0 and HISS put its (+1/−1) level 0.3 eV under β-Ga₂O₃'s conduction edge. In dense amorphous InGaZnO₄ each method makes the lowest H⁺ stabler than the lowest H⁻ up to the conduction edge, in all eight cells, and in HSE06 no neutral atom was stable at any of 58 sites, as measured carriers and muons imply. A hydroxyl beside two trapped electrons, which was searched after that check, is stabler than the cell's lowest H⁺ at the edge in one of them in DD-PBE0 and HISS, and in none in r²SCAN or HSE06. With no bar set, H⁻'s filled level there (at the 50 or so sites where it stood out from the valence band) was on average 27% shallower in HSE06 than a measured state that grows with H but may be OH's, and 3 to 6% deeper in HISS and DD-PBE0. Five of hydrogen's harmonic wavenumbers in crystalline ZnO and In₂O₃ were 5.3% from measured ones in r²SCAN (root mean square, with the stretches' anharmonicity taken out), which just misses our bar of 5%. HSE06's gap of amorphous InGaZnO₄ is 21% under measured ones, and DD-PBE0's and HISS's are 8 to 9% over.", "cell": {"atoms": "In24 Ga48 O108", "side_Å": 13.11, "film's_density_g/cm³": 5.82}, "site": "cell 7, site 124, an O that was chosen at random, apart from its cell's others", "cell's_gap_eV": {"r²SCAN": 1.77, "HSE06": 2.87, "DD-PBE0": 3.91, "HISS": 3.87, "HSE06, relaxed": 2.91}, "calculated_static_permittivity_in_the_correction": 12.8, "charges": [{"charge": "+1", "starting_structures": "60, of which 9 went to another place or bonding", "hydrogen_is": "a hydroxyl", "hydrogen": [{"nearest_O_Å": 0.976, "next_O_Å": 2.17, "between_those_O_Å": 3.06, "nearest_O's_metals": "Ga at 1.87 Å (4 O), Ga at 1.96 Å (6 O)", "Bader_charge_e": 0.64}], "from_the_chosen_site_Å": 3.0, "film's_change": {"furthest_move": "In by 1.48 Å", "move_over_0.5_Å": "1 In and 5 O", "bonds_broken": "3 In–O", "bonds_made": "4 In–O"}, "atoms_within_3.5_Å_xyz": "H 0.00 0.00 0.00; O 0.40 -0.49 0.74; O -0.10 1.74 -1.29; O -1.57 -0.74 -1.44; Ga 1.43 0.62 1.85; Ga -0.83 -1.72 1.65; O -2.47 -0.96 1.02; In -0.65 0.39 -2.95; O 2.50 -0.19 -1.91; O 2.90 0.97 0.84; Ga -1.12 -2.48 -1.75; Ga -3.27 -0.26 -0.57; O 0.91 2.29 2.33; O -2.00 1.91 1.98; O -0.89 -0.63 3.25; O -1.10 -3.26 -0.04", "H's_wavenumbers_cm⁻¹": [3568, 968, 690], "formation_energy_eV": {"r²SCAN": -1.0, "HSE06": -0.83, "DD-PBE0": -0.44, "HISS": -0.65, "HSE06, relaxed": -0.81}, "of_which_the_images'_correction_in_r²SCAN_eV": 0.11}, {"charge": "0", "searched_without": "any start from the hydroxyl beside trapped electrons, which with one electron may be a form too, and the lowest", "starting_structures": "2, of which 2 gave electrons to the conduction band", "no_form": "r²SCAN found none here, and the hybrids weren't tried."}, {"charge": "−1", "searched_as": "H⁻ on metal", "starting_structures": "45, of which 4 went to another place or bonding and 13 gave electrons to the conduction band", "hydrogen_is": "H on metal", "hydrogen": [{"nearest_O_Å": 2.401, "its_metals": "In at 1.72 Å (3 O), In at 2.25 Å (5 O)", "Bader_charge_e": -0.34}], "from_the_chosen_site_Å": 3.08, "film's_change": {"furthest_move": "O by 0.75 Å", "move_over_0.5_Å": "1 O", "bonds_broken": "3 In–O", "bonds_made": "1 In–O"}, "atoms_within_3.5_Å_xyz": "H 0.00 0.00 0.00; In -0.10 1.71 -0.10; In 2.10 -0.82 -0.10; O -0.02 -2.30 0.69; O 1.33 -0.22 -2.06; O 1.87 0.24 1.68; O -1.59 -0.67 -2.05; O -1.75 1.89 1.20; O -1.44 -0.65 2.45; Ga -1.85 -2.28 0.54; O -0.26 2.26 -2.07; In 0.36 0.07 3.10; Ga -0.11 0.54 -3.10; O -3.23 -1.00 0.31; O 0.63 3.11 1.24", "H's_wavenumbers_cm⁻¹": [1810, 715, 646], "highest_filled_Kohn–Sham_level_with_over_8%_on_H,_where_near_or_over_the_valence_edge_eV": {"r²SCAN": -1.7, "HSE06": -2.61, "DD-PBE0": -3.61, "HISS": -3.47, "HSE06, relaxed": -2.66}, "formation_energy_eV": {"r²SCAN": 1.19, "HSE06": 0.95, "DD-PBE0": 0.49, "HISS": 0.52, "HSE06, relaxed": 0.91}, "of_which_the_images'_correction_in_r²SCAN_eV": 0.09, "to_add_for_a_free_energy_eV": {"for its H, against 0.05 bar of H₂": {"100 °C": 0.31, "250 °C": 0.43}}}, {"charge": "−1", "searched_as": "a hydroxyl beside two trapped electrons", "starting_structures": "102, of which 33 gave electrons to the conduction band, 17 went to another place or bonding and 7 trapped their charge elsewhere in the film", "hydrogen_is": "a hydroxyl", "hydrogen": [{"nearest_O_Å": 0.982, "next_O_Å": 2.06, "between_those_O_Å": 2.93, "nearest_O's_metals": "Ga at 1.94 Å (4 O), Ga at 2.04 Å (6 O), In at 2.46 Å (3 O)", "Bader_charge_e": 0.64}], "trapped_electrons": {"of_the_highest_filled_level": "In with 3 O has 35% (and gains 0.89 e)"}, "from_the_chosen_site_Å": 3.21, "film's_change": {"furthest_move": "O by 0.73 Å", "move_over_0.5_Å": "2 O", "bonds_broken": "2 In–O", "bonds_made": "1 In–O"}, "atoms_within_3.5_Å_xyz": "H 0.00 0.00 0.00; O 0.52 -0.55 0.63; O 0.05 1.46 -1.45; O -1.34 -1.04 -1.59; Ga 1.61 0.49 1.85; Ga -0.63 -1.97 1.53; O -2.29 -1.24 0.88; In 2.57 -1.08 -0.61; O -1.78 1.65 1.84; In -0.26 -0.04 -3.12; O 3.03 0.61 0.70; Ga -3.11 -0.62 -0.73; O -0.67 -0.84 3.08; O 2.05 -0.29 -2.60; O 1.15 2.17 2.27; In -1.56 2.75 -1.26; Ga -0.91 -2.80 -1.88", "H's_wavenumbers_cm⁻¹": [3463, 914, 775], "trapped_electrons'_Kohn–Sham_level_eV": {"r²SCAN": -0.11, "HSE06": -0.57, "DD-PBE0": -1.42, "HISS": -0.92, "HSE06, relaxed": -0.78}, "formation_energy_eV": {"r²SCAN": 0.55, "HSE06": 0.34, "DD-PBE0": -0.05, "HISS": 0.19, "HSE06, relaxed": 0.29}, "of_which_the_images'_correction_in_r²SCAN_eV": 0.04, "relaxed_at_+1,_in_r²SCAN_at_the_lower_cutoff": {"over_the_form_given_at_+1_eV": 0.07, "film's_furthest_atom_from_its_first_place_Å": 1.15}}], "level_(+1/−1)_from_the_conduction_edge_eV": {"r²SCAN": 0.78, "HSE06": 0.59, "DD-PBE0": 0.2, "HISS": 0.42, "HSE06, relaxed": 0.55}, "that_level_with_each_form_at_−1_eV": {"searched as H⁻ on metal": {"r²SCAN": 1.1, "HSE06": 0.89, "DD-PBE0": 0.47, "HISS": 0.58, "HSE06, relaxed": 0.86}, "searched as a hydroxyl beside two trapped electrons": {"r²SCAN": 0.78, "HSE06": 0.59, "DD-PBE0": 0.2, "HISS": 0.42, "HSE06, relaxed": 0.55}}, "stable_charge_at_the_conduction_edge,_before_any_hop": {"r²SCAN": "+1", "HSE06": "+1", "DD-PBE0": "+1", "HISS": "+1", "HSE06, relaxed": "+1"}, "those_methods_agree_on_it": true, "notes": ["At charge +1, the film doesn't go back once the defect is undone, but in r²SCAN stays 0.29 eV over where it began.", "In the second form at −1, in r²SCAN, the highest filled level lies over the conduction edge or within 0.3 eV of it, so in a larger cell the band may take its electrons."], "note_on_the_runs": "A run of rough relaxations has up to four, with the time of all and the steps of the longest.", "run_times": ["rough r²SCAN relaxations of a search, in our DFT code, 60 runs (180 to 181 atoms): 100 to 2,689 s each on 4 vCPUs (AMD EPYC, Intel Xeon).", "relaxations with a learned potential, and not DFT, 2 runs (181 atoms): 7 s each on one shared H100.", "r²SCAN relaxation and single point, in our DFT code, 4 runs (180 to 181 atoms): 289 to 522 s each on 8 vCPUs (AMD EPYC, Intel Xeon).", "single points in HSE06, DD-PBE0, HISS, with the search for lower states, in our DFT code, 3 runs (181 atoms): 43 to 47 s each on one H100.", "HSE06 relaxation and single point, in our DFT code, 3 runs (181 atoms): 24 to 28 s each on one H100.", "r²SCAN force constants by finite differences, in our DFT code, 3 runs (181 atoms): 232 to 615 s each on 8 vCPUs (AMD EPYC).", "the molecule H₂ in each method, in our DFT code (2 atoms): 43 s on one H200.", "rough r²SCAN relaxations of a search, in our DFT code (180 atoms): 8 s on one H200.", "r²SCAN relaxation and single point, in our DFT code (180 atoms): 14 s on one H200.", "single points in HSE06, DD-PBE0, HISS, with the search for lower states, in our DFT code (180 atoms): 48 s on one H200.", "HSE06 relaxation and single point, in our DFT code (180 atoms): 20 s on one H200.", "single points in r²SCAN, HSE06, DD-PBE0, HISS, with the search for lower states, in our DFT code (180 atoms): 136 s on one H200.", "single points in HSE06, with the search for lower states, in our DFT code (180 atoms): 41 s on one H200."]}